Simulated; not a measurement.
{"guest": "Ti", "face": "Al₃Sc(111)", "about": "Ti in place of Sc, from the face inwards. That bears on whether it gathers at the face of a growing film of Al3Sc, or is buried in it. The face was cut from the crystal with a = 4.09 Å, with Al and Sc outermost.", "method": "Plane-wave PAW DFT in VASP 6.6.1, with its usual datasets at 450 eV. rev-vdW-DF2 made the structures, from the proposals of the learned potential PET-MAD. RPBE, BEEF-vdW and r²SCAN+rVV10 are single points on those, with all lengths scaled to each one's own lattice. The face is an ideal one, in a small cell with no other defect, and energies are electronic unless they say otherwise. The slab is Al54Sc18, 12.0 Å thick with its lowest 24 atoms held, in a cell of 0.87 nm² by 25.3 Å. Its k-mesh is 2×2 shifted for structures and 4×4 shifted for energies, which are extrapolated from a Gaussian smearing of 0.2 eV, and have a dipole correction. The slab's runs have no spin, and each state was tested for a magnet from one start in rev-vdW-DF2. Against rev-vdW-DF2's, lengths are +1.1% in RPBE, +0.1% in BEEF-vdW, -0.3% in r²SCAN+rVV10. The guest is counted from solid Ti, and the atom that it replaces from solid Sc, which needn't be in equilibrium with this compound.", "search": "One Sc atom was replaced in each of 3 of its planes. At each site, PET-MAD relaxed 32 starts up to 1.5 Å off the site, and DFT the lowest one or two that stayed within 2.4 Å of it and left the other atoms on theirs. Any structure in which whole planes of the film had slid was set aside, even if lower, since these values are for the unfaulted film. The guest may be lower between the atoms, on top of the face, or where a neighbour has filled the site, none of which is sought here, and nor is any barrier.", "known_errors": ["Our check against measurements, mostly quoted ones, had only lone atoms in pure metals, with no halogen and only two on a lattice site. It added the interstitials' zero-point energies. For the deepest H's energy against the enthalpy of solution in the bulk, in 14 cases (H), rev-vdW-DF2 was off by a mean 0.11 eV (24% of their mean size), and by 21% in the changes between them, which met our mark. The first figure is 42% in RPBE, 52% in BEEF-vdW and 23% in r²SCAN+rVV10. For the face's state against the deepest, beside the enthalpy of segregation, in 15 cases (C, S, Si and H), rev-vdW-DF2 was off by a mean 0.29 eV (23% of their mean size), and by 56% in the changes between them, which missed our mark. The first figure is 25% in RPBE, 25% in BEEF-vdW and 30% in r²SCAN+rVV10. Those on a lattice site were off by 0.70 eV (50%) and 0.75 eV (79%), against measurements that we had marked beforehand as weak.", "In random samples, the differences between a case's states and tops moved by a mean 0.01 eV (1% of their mean size) and at most 0.10 eV, in 174 cases, with two more k-points each way in rev-vdW-DF2. Lone atoms' formation energies then moved by a mean 0.01 eV (1% of their mean size) and at most 0.14 eV, in 171 cases. The Bader charges' grid wasn't tested.", "Our DFT code, a second code with its own datasets, differed on the energies between states and tops by a mean 0.02 eV (1% of their mean size) and at most 0.14 eV, in 122 cases, and in r²SCAN+rVV10 by a mean 0.02 eV (1% of their mean size) and at most 0.15 eV, in 122 cases. It didn't repeat the formation energies.", "On lattice sites, a larger slab moved those differences in rev-vdW-DF2 by a mean 0.11 eV (13% of their mean size) and at most 0.53 eV, in 18 cases, and the formation energies by a mean 0.09 eV (5% of their mean size) and at most 0.59 eV, in 20 cases.", "Between the atoms, a larger slab moved those differences in rev-vdW-DF2 by a mean 0.08 eV (4% of their mean size) and at most 0.37 eV, in 9 cases, and the formation energies by a mean 0.05 eV (4% of their mean size) and at most 0.20 eV, in 9 cases.", "With three times the starts, on the same potential, 1 of 119 states and 1 of 15 tops were new or over 0.05 eV lower."], "sites": [{"site_under_the_outermost_atoms_Å": 0.2, "the_guest_lies": "in the site", "formation_energy_eV": {"rev-vdW-DF2": 0.17, "RPBE": 0.13, "BEEF-vdW": 0.12, "r²SCAN+rVV10": 0.1, "range": "0.07 eV, 54% of their mean size", "signs": "agree"}, "energy_over_that_at_4.9_Å_eV": {"rev-vdW-DF2": -0.16, "RPBE": -0.12, "BEEF-vdW": -0.14, "r²SCAN+rVV10": -0.16, "range": "0.04 eV, 28% of their mean size", "signs": "agree"}, "in_rev-vdW-DF2": {"move_off_the_site_Å": 0.2, "height_over_the_clean_face's_outermost_atoms_Å": -0.44, "nearest_neighbours_Å": {"Al": [2.69, 2.69, 2.69, 2.85, 2.85, 2.86, 2.86, 2.86, 2.86]}, "bader_charge_e": 0.82, "largest_move_of_a_film_atom_Å": 0.07, "it_and_its_neighbours_Å": "Ti 0.00 0.00 -0.44; Al -0.85 1.46 -2.54; Al 1.69 -0.01 -2.54; Al -0.85 -1.47 -2.53; Al -0.02 2.82 -0.05; Al 2.45 1.40 -0.05; Al -0.02 -2.83 -0.04; Al -2.45 -1.43 -0.04; Al -2.44 1.43 -0.02; Al 2.46 -1.40 -0.02"}}, {"site_under_the_outermost_atoms_Å": 2.6, "the_guest_lies": "in the site", "formation_energy_eV": {"rev-vdW-DF2": 0.28, "RPBE": 0.2, "BEEF-vdW": 0.21, "r²SCAN+rVV10": 0.21, "range": "0.08 eV, 36% of their mean size", "signs": "agree"}, "energy_over_that_at_4.9_Å_eV": {"rev-vdW-DF2": -0.05, "RPBE": -0.05, "BEEF-vdW": -0.04, "r²SCAN+rVV10": -0.05, "range": "0.01 eV, of values near zero", "signs": "agree"}, "in_rev-vdW-DF2": {"move_off_the_site_Å": 0.12, "height_over_the_clean_face's_outermost_atoms_Å": -2.71, "nearest_neighbours_Å": {"Al": [2.76, 2.76, 2.76, 2.85, 2.85, 2.85, 2.85, 2.86, 2.86, 3.07, 3.07, 3.11]}, "bader_charge_e": 0.8, "largest_move_of_a_film_atom_Å": 0.09, "it_and_its_neighbours_Å": "Ti 0.00 0.00 -2.71; Al -0.83 -1.43 -4.92; Al -0.83 1.43 -4.92; Al 1.65 0.00 -4.92; Al 2.45 -1.44 -2.53; Al -2.47 1.41 -2.53; Al -2.48 -1.40 -2.53; Al 0.03 -2.85 -2.53; Al 0.03 2.85 -2.54; Al 2.45 1.45 -2.54; Al -1.63 0.01 -0.11; Al 0.82 -1.40 -0.11; Al 0.82 1.42 -0.08"}}, {"site_under_the_outermost_atoms_Å": 4.9, "the_guest_lies": "in the site", "formation_energy_eV": {"rev-vdW-DF2": 0.33, "RPBE": 0.25, "BEEF-vdW": 0.26, "r²SCAN+rVV10": 0.25, "range": "0.08 eV, 29% of their mean size", "signs": "agree"}, "in_rev-vdW-DF2": {"move_off_the_site_Å": 0.02, "height_over_the_clean_face's_outermost_atoms_Å": -4.94, "nearest_neighbours_Å": {"Al": [2.86, 2.86, 2.86, 2.86, 2.86, 2.86, 2.86, 2.86, 2.86, 2.86, 2.86, 2.87]}, "bader_charge_e": 0.84, "largest_move_of_a_film_atom_Å": 0.07, "it_and_its_neighbours_Å": "Ti 0.00 0.00 -4.94; Al 0.00 2.86 -4.95; Al 2.47 1.43 -4.95; Al 2.47 -1.44 -4.94; Al -2.48 1.42 -4.94; Al 0.00 -2.86 -4.95; Al -2.48 -1.43 -4.95; Al -0.83 1.43 -7.28; Al 1.66 0.00 -7.28; Al 0.81 -1.41 -2.58; Al -0.83 -1.43 -7.28; Al -1.63 0.00 -2.58; Al 0.82 1.41 -2.58"}}], "run_times": ["rev-vdW-DF2 single points on a crystal at several volumes in VASP, 3 runs (2 to 4 atoms): 396 to 539 s each on 16 vCPUs (AMD EPYC).", "RPBE single points on a crystal at several volumes in VASP, 3 runs (2 to 4 atoms): 30 to 63 s each on 16 vCPUs (AMD EPYC).", "BEEF-vdW single points on a crystal at several volumes in VASP, 3 runs (2 to 4 atoms): 408 to 589 s each on 16 vCPUs (AMD EPYC).", "r²SCAN+rVV10 single points on a crystal at several volumes in VASP, 3 runs (2 to 4 atoms): 160 to 231 s each on 16 vCPUs (AMD EPYC).", "a search with the learned potential PET-MAD, 4 runs (72 atoms): 46 to 71 s each on 16 vCPUs (AMD EPYC, Intel Xeon).", "rev-vdW-DF2 relaxation of a slab in VASP, with the learned potential PET-MAD choosing the steps, 5 runs (72 atoms): 357 to 432 s each on 16 vCPUs (AMD EPYC).", "rev-vdW-DF2 single point on a slab in VASP, with Bader's charges by critic2, 4 runs (72 atoms): 544 to 1,004 s each on 16 vCPUs (AMD EPYC).", "RPBE, BEEF-vdW and r²SCAN+rVV10 single points on a slab in VASP, 4 runs (72 atoms): 2,311 to 4,085 s each on 16 vCPUs (AMD EPYC, Intel Xeon).", "rev-vdW-DF2 test for spin in VASP, 4 runs (72 atoms): 578 to 1,021 s each on 16 vCPUs (AMD EPYC)."]}